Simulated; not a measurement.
{"formula": "Y3CrSe6", "space_group": "Pnnm", "property": "band gap", "method": {"name": "HSE06, without phonons or spin–orbit coupling", "program": "dft", "known_error": "In our tests on 44 magnetic insulators of 3d metals, HSE06 missed the measured gap, mostly an edge of absorption, by 0.7 eV on average, and was usually too wide."}, "notes": ["The least direct gap is taken within one spin.", "HSE06 can open a false gap in a magnetic chalcogenide, pnictide or intermetallic compound of V, Cr, Fe, Co or Ni that is really a metal, or make a real gap far too wide: in one of our tests three times the measured one.", "The remaining notes are on the crystal's structure and ground state.", "r²SCAN can choose the wrong magnetic order, or give one to a crystal that really has none."], "caution": "The crystal's structure or ground state is in some doubt; see the notes after the results.", "values": {"band_gap_eV": 0.91, "gap_type": "between opposite spins", "valence_top_at": "Γ", "conduction_bottom_at": "Γ", "least_direct_gap_eV": 1.01, "least_direct_gap_at": "Γ"}, "structure": {"cell": {"a": 13.94, "b": 16.79, "c": 3.93}, "sites": [["Y", "4g", 0.2436, 0.0979, 0], ["Y", "4g", 0.3183, 0.8524, 0], ["Y", "4g", 0.4507, 0.2776, 0], ["Cr", "2a", 0, 0, 0], ["Cr", "2c", 0, 0.5, 0], ["Se", "4g", 0.1048, 0.2462, 0], ["Se", "4g", 0.1195, 0.8903, 0], ["Se", "4g", 0.1812, 0.4799, 0], ["Se", "4g", 0.1889, 0.7101, 0], ["Se", "4g", 0.4175, 0.5766, 0], ["Se", "4g", 0.4788, 0.0981, 0]], "relaxed_in": "r²SCAN", "starting_structure": "a guess, made by putting other elements into another crystal's structure, and relaxing or resizing it with learned potentials"}, "ground_state": {"method": "r²SCAN", "program": "dft", "energy_above_hull_meV_per_atom": 22, "band_gap_eV": 0.59, "magnetic_order": "ferromagnetic", "kind_of_order_is_decided_in_this_method": false}, "notes_on_the_results": {"notes": ["The valence top is in the majority spin, and the conduction bottom in the other.", "The remaining notes are on the crystal's structure and ground state.", "The magnetic order is undecided, since the lowest states are too close to rank with confidence.", "The gap depends on the order: in r²SCAN and on the same k-points, another state, with opposed spins and no net moment, has a gap that is 0.08 eV wider."]}, "run_times": {"this_property": ["HSE06 single point with band energies, 2 runs (40 atoms, 6 k-points, bands at 1 k-point, spin-polarised): 67 to 76 s each on 32 vCPUs (Intel Xeon).", "PBEsol+U single point, 6 runs (40 atoms, 4 k-points, spin-polarised): 16 to 33 s each on 4 vCPUs, summing to 2.9 min.", "PBEsol+U search for the lowest filling of the orbitals (40 atoms, 4 k-points, spin-polarised, light settings): 99 s on 4 vCPUs (AMD EPYC).", "Together these used 94 vCPU-minutes."]}}